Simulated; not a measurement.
{"formula": "Li6MnFe(CO3)2(PO4)2", "space_group": "Pm", "property": "effective masses", "method": {"name": "r²SCAN+U without spin–orbit coupling or phonons, as the bare bands' conductivity masses, averaged over each edge's carriers at 300 K", "program": "The DFT code and BoltzTraP2 26.3.1"}, "notes": ["A carrier's mass is the harmonic mean over directions.", "The distance to the next band is the least at one k-point, among the states within 0.1 eV of the edge.", "The masses are averaged over magnetic domains.", "The moments are held in their order, which a real crystal may have lost at 300 K. Another order, even of nearly the same energy, can halve or double a heavy mass.", "Values are capped at 50 mₑ. A heavier mass is only rough, and the interpolation's noise can make it far too light.", "These masses can depend strongly on the U, and with the same U two codes differed by a quarter in one of our tests. Real carriers in such a crystal may hop as small polarons, which are left out.", "The remaining notes are on the crystal's structure and ground state.", "In our tests on oxides, the gap in r²SCAN with a U missed measured ones by 0.5 eV on average, and was about as often too wide as too narrow.", "r²SCAN+U can choose the wrong magnetic order, or give one to a crystal that really has none."], "caution": "Some of these results are doubtful; see the notes after them.", "structure": {"cell": {"a": 4.949, "b": 6.4, "c": 8.529, "beta": 96.95}, "sites": [["Li", "1a", 0, 0, 0], ["Li", "1b", 0.3876, 0.5, 0.2062], ["Li", "2c", 0.4664, 0.2354, 0.8325], ["Li", "2c", 0.9229, 0.2702, 0.3712], ["Mn", "1a", 0.4159, 0, 0.4406], ["Fe", "1b", 0.9813, 0.5, 0.7695], ["C", "1a", 0.5346, 0, 0.1388], ["C", "1b", 0.8565, 0.5, 0.0623], ["P", "1a", 0.9286, 0, 0.6958], ["P", "1b", 0.4563, 0.5, 0.509], ["O", "1a", 0.0186, 0, 0.5314], ["O", "1a", 0.2853, 0, 0.1627], ["O", "1a", 0.6048, 0, 0.9982], ["O", "1a", 0.6137, 0, 0.6798], ["O", "1a", 0.7192, 0, 0.2606], ["O", "1b", 0.1066, 0.5, 0.039], ["O", "1b", 0.3603, 0.5, 0.6719], ["O", "1b", 0.6749, 0.5, 0.9389], ["O", "1b", 0.7721, 0.5, 0.5283], ["O", "1b", 0.784, 0.5, 0.2021], ["O", "2c", 0.0405, 0.1881, 0.798], ["O", "2c", 0.345, 0.3139, 0.4049]], "relaxed_in": "r²SCAN+U (U = 1.7 eV on Mn and 2.5 eV on Fe)", "starting_structure": "a calculated one from the Materials Project"}, "values": {"electron_mass_mₑ": "over 50", "electron_masses_by_direction_mₑ": {"along c": "over 50", "along b": "over 50", "normal to the bc plane": "over 50"}, "electron_density_of_states_mass_mₑ": 25, "effective_density_of_conduction_states_at_300_K_per_cm3": 3.1e+21, "distance_to_the_next_conduction_band_of_its_spin_eV": 0.24, "hole_mass_mₑ": "over 50", "hole_masses_by_direction_mₑ": {"along a": "over 50", "along b": "over 50", "normal to the ab plane": "over 50"}, "hole_density_of_states_mass_mₑ": 22, "effective_density_of_valence_states_at_300_K_per_cm3": 2.7e+21, "distance_to_the_next_valence_band_of_its_spin_eV": 0.15}, "ground_state": {"method": "r²SCAN+U", "program": "dft", "energy_above_hull_meV_per_atom": 57, "magnetic_order": "antiferromagnetic"}, "notes_on_the_results": {"notes": ["Electrons: 590 mₑ along c, 2300 along b and 4900 normal to the bc plane, with a harmonic mean of 1300. Their density-of-states mass, with all bands and valleys, is 24.8 mₑ. At the edge's own wavevector, the next band of its spin lies 0.26 eV higher. Among the states within 0.1 eV of the edge, that vertical distance falls to about 0.24 eV.", "Holes: 190 mₑ along a, 1100 along b and 10000 normal to the ab plane, with a harmonic mean of 480. Their density-of-states mass, with all bands and valleys, is 22.4 mₑ. At the edge's own wavevector, the next band of its spin lies 0.24 eV lower. Among the states within 0.1 eV of the edge, that vertical distance falls to about 0.15 eV.", "The magnetic cell is twice as large as the crystal's primitive cell. That folds the bands, so the next band can be the same one, brought from another wavevector."], "on_the_method": {"known_error": "We have no test on magnets or on bands as narrow as its electrons' and holes', whose masses depend strongly on the functional and the U, and whose real carriers often hop as small polarons."}}, "run_times": {"this_property": ["r²SCAN+U single point with band energies, 5 runs (52 atoms, 72 k-points, spin-polarised): from 46 s (bands at 1 k-point) to 12 min (bands at 320 k-points) on 16 vCPUs, summing to 24 min.", "BoltzTraP2, band interpolation and Boltzmann transport (52 atoms, 8 bands, 63 irreducible k-points): 3 s on 4 vCPUs (Intel Xeon).", "Together these used 6.4 vCPU-hours."]}}